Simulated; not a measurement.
{"formula": "BeGeP2", "space_group": "I-42d", "property": "point defect", "of": {"defect": "Ge on P's site"}, "method": {"name": "HSE06 supercell at one k-point, with the atoms held where r²SCAN left them after a search in PBEsol, and corrected for its size", "program": "VASP 6.6.1, with our DFT code for the band gap and the permittivities, our DFT code for the step to the valence-band top, and pydefect 0.10.1 for the correction", "known_error": "This sort of defect wasn't checked systematically, but donors' levels deeper than 0.1 eV were 0.3 eV from measured ones on average, and anion vacancies' 0.5 eV. Any check of this hybrid's levels against measurement, here or in the notes, used r²SCAN's step from the supercell's highest filled level to the valence-band top. None was repeated with the hybrid's own step, which is used here. That step is calculated in our DFT code, and is taken to be the same in VASP."}, "notes": ["Charges from +1 to −1 were calculated, in a supercell of 48 atoms whose images lie 9.7 Å apart. There, at one mean-value k-point, away from Γ, VASP relaxed seven defect structures with PBEsol, and then, with r²SCAN, the best at each charge that the defect held. A relaxation stops, often at its first step in the second functional, once it is predicted to gain under 4 meV more in the first or 8 meV in the second, and that gain is counted. One that runs out of steps may have up to 50 meV left. The size correction (after Kumagai and Oba) uses a static permittivity of 10.6 to 10.9 by axis.", "Only the nearest neighbours are listed, so longer bonds may be left out.", "The remaining notes are on the crystal's structure and ground state.", "The gap in r²SCAN is typically 20 to 30% too narrow, by our tests."], "caution": "Some of these results are doubtful; see the notes after them.", "structure": {"cell": {"a": 5.185, "c": 10.399}, "sites": [["Be", "4a", 0, 0, 0], ["Ge", "4b", 0, 0, 0.5], ["P", "8d", 0.2245, 0.25, 0.125]], "relaxed_in": "r²SCAN", "starting_structure": "a calculated one from the Materials Project"}, "values": {"host_band_gap_eV": 1.62, "stable_charges": [1, 0, -1], "transition_levels": [{"charges": "+1/0", "above_valence_band_eV": 0.02, "below_conduction_band_eV": 1.59}, {"charges": "0/-1", "above_valence_band_eV": 0.57, "below_conduction_band_eV": 1.04}]}, "ground_state": {"method": "r²SCAN", "program": "our DFT code", "energy_above_hull_meV_per_atom": 0, "magnetic_order": "none"}, "notes_on_the_results": {"notes": ["VASP then ran HSE06 on three of the defect's structures and on the perfect cell, with the atoms held. Those are the states that were stable in r²SCAN or might become so, and the hybrid hasn't tested any other charge. The valence-band top is the perfect cell's highest level, moved by HSE06's own step from its k-point to the true top, and the gap of 1.6 eV is HSE06's by our DFT code. The step from the perfect cell's highest filled level to the valence-band top is 0.63 eV, by two HSE06 runs in our DFT code on r²SCAN's structures: the perfect supercell at its one k-point, and the crystal's own cell on a k-mesh. Having only one k-point shifts that level, usually downwards through the exact exchange, and counting the step from it cancels that error.", "As the Fermi level rises through the gap, the defect's charge goes from +1 to 0, then −1. (+1/0) lies 0.02 eV above the valence-band top and 1.59 eV below the conduction-band bottom. (0/−1) lies 0.57 eV above the valence-band top and 1.04 eV below the conduction-band bottom.", "Counting from the valence-band top, the study from r²SCAN's energies, in the same gap, has (+1/0) at 0.07 eV; (0/−1) at 0.65 eV.", "At a charge of −1, it has 2 Be at 2.22 Å and 2 Ge at 2.39 Å, where P had 2 Be at 2.17 Å and 2 Ge at 2.33 Å. At a charge of 0, with one unpaired electron and 40% of the atoms' spin on one Ge, it has 2 Be at 2.25 to 2.37 Å and 2 Ge at 2.40 Å, where P had 2 Be at 2.17 Å and 2 Ge at 2.33 Å. At a charge of +1, it has 2 Be at 2.22 to 2.67 Å and 2 Ge at 2.41 Å, where P had 2 Be at 2.17 Å and 2 Ge at 2.33 Å.", "The level (+1/0) lies so near the valence-band top that the charge +1 may not be stable."]}, "run_times": {"this_property": ["Our DFT code, r²SCAN single point (8 atoms, 75 k-points): 6 s on 4 vCPUs (AMD EPYC).", "Our DFT code, HSE06 single point with band energies (8 atoms, 147 k-points, bands at 1 k-point): 7.2 min on 16 vCPUs (AMD EPYC).", "Our DFT code, r²SCAN single point with band energies (8 atoms, 147 k-points, bands at 4 k-points): 7 s on 4 vCPUs (AMD EPYC).", "Our DFT code, r²SCAN DFPT Γ-point phonons, permittivity and Born charges with their ground state (8 atoms, 147 k-points, further k-points of its own for the field's response): 70 s on 4 vCPUs (Intel Xeon Platinum 8488C).", "pydefect, finite-size charge corrections, 8 runs: 2 to 3 s each on 4 vCPUs (AMD EPYC), summing to 23 s.", "Our DFT code, HSE06 single point of the perfect supercell for the step to the valence-band top (48 atoms, 1 k-point): 12 s on 16 vCPUs (Intel Xeon).", "Our DFT code, HSE06 single point with band edges for the step to the valence-band top (8 atoms, 180 k-points): 16 s on 16 vCPUs (Intel Xeon).", "Its runs, timed or not, include those on the perfect crystal, and the semilocal search for the defect's structures."]}}